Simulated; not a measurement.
{"material": "amorphous As₄₄Te₅₆", "family": "selector and phase-change alloys", "design": {"base": "Te", "second": "As", "second_percent": 44, "third": null, "third_percent": 0, "fourth": null, "fourth_percent": 0}, "nominal_atomic_percent": {"As": 44.0, "Te": 56.0}, "method": "One cell of this glass, which learned potentials quenched from the melt and DFT then relaxed. One cell's values scatter about the glass's. The melts were cooled under a load, which was chosen to bring six trial glasses near their measured densities. So fast a quench leaves more disorder than a real glass has, and the composition may really crystallise or unmix. VASP then calculated the cells in r²SCAN+rVV10 at one k-point, without spin. A cell counts as relaxed if no force is over 0.15 eV/Å. A learned potential proposes how the ions follow a strain or a field, and directions in which it slides are pinned. That can leave one cell's modulus a fifth too high. The moduli are Voigt's averages, an upper bound. Neighbours are counted within 0.4 Å of the sum of their covalent radii but not across four-membered rings, and their means are over the atoms. The mean bond length averages each kind of bond's median. The formation energy is from the elements' crystals and molecules, whose runs had their own cutoff and k-meshes, with no correction. The electrons' responses are plain r²SCAN's. The spectrum is of independent electrons on a finer mesh, with the empty bands raised by HSE06's shift. Tauc's line is fitted where α is 100,000 to 400,000 per cm. The index is at 1550 nm, from that spectrum alone. The index leaves out the defects' absorption, below the Tauc gap or under 0.25 eV in r²SCAN. A nearly gapless cell's index can be a fifth from the others'.", "check_against_measurements": {"summary": "Against measurements on chalcogenide films and glasses, this method's mean error, and its root-mean-square error in a change, were: density 3% low and 4% (32 cases, and 1 with no value); Young's modulus 14% low and 20% (32 cases); index 7% high and 11% (18 cases); dielectric constant κ 4% high and 24% (8 cases, and 2 with no value); Tauc gap 22% low and 29% (27 cases). Over amorphous materials of all sorts, they were 1% high and 2% for 50 bond lengths, and 1% high and 13% for 53 coordination numbers. Between like materials the Tauc gap did no better than predicting no change. There were too few cases to judge dielectric constant κ. No formation energy or thermal conductivity was compared.", "properties": {"density": {"bar": "met", "least_change_taken_as_resolved": "10%"}, "Young's modulus": {"bar": "missed, with an error in a change of 20%, against a bar of 13% and 44% for predicting no change", "least_change_taken_as_resolved": "22%"}, "refractive index": {"bar": "missed, with an error in a change of 11%, against a bar of 3.5% and 22% for predicting no change", "least_change_taken_as_resolved": "13%"}, "mean bond length": {"bar": "missed, with an error in a change of 2.7% among films, against a bar of 2% and 22% for predicting no change", "least_change_taken_as_resolved": "4%"}, "mean coordination number": {"bar": "missed, with an error in a change of 13% (15% among films), against a bar of 10% and 69% for predicting no change", "least_change_taken_as_resolved": "17%"}}, "failed": {"Tauc gap, between like materials": "an error in a change of 29%, against a bar of 9% and 24% for predicting no change"}}, "atoms_in_the_cell": {"As": 44, "Te": 56}, "density_g_per_cm3": 5.38, "youngs_modulus_gpa": 20.033, "mean_coordination": 2.48, "mean_bond_length_angstrom": 2.647, "formation_energy_ev_per_atom": 0.113, "refractive_index": 4.486, "tauc_gap_ev": 0.802, "bulk_modulus_gpa": 15.838, "shear_modulus_gpa": 7.769, "hse06_gap_between_levels_at_gamma_ev": 0.41, "failures": ["It gave no response to a field. Its gap in r²SCAN is under 0.25 eV, which is too narrow for a finite field."], "structure_from_the_learned_potential": {"cubic_cell_side_angstrom": 14.633, "positions_angstrom": {"As": [[6.373, 9.592, 11.525], [12.842, 4.5, 2.616], [12.767, 12.557, 12.932], [4.392, 9.39, 8.27], [10.864, 8.615, 1.747], [11.338, 10.632, 13.618], [4.025, 3.807, 7.179], [1.49, 9.968, 12.819], [6.123, 9.076, 1.113], [2.412, 10.339, 1.686], [1.692, 12.423, 13.047], [13.015, 13.46, 4.384], [0.927, 6.422, 1.14], [10.446, 1.275, 4.781], [4.105, 13.562, 3.706], [10.334, 7.459, 3.865], [10.066, 9.565, 9.907], [8.698, 3.844, 9.532], [6.583, 4.871, 10.397], [9.686, 11.669, 8.703], [0.479, 12.679, 3.386], [12.516, 2.51, 14.389], [7.949, 8.433, 9.219], [7.196, 7.913, 13.157], [14.289, 10.204, 11.125], [4.61, 7.614, 6.504], [5.315, 11.21, 13.267], [7.026, 3.764, 12.603], [7.892, 10.21, 3.926], [7.919, 7.765, 4.256], [13.43, 11.744, 7.483], [13.529, 6.885, 2.554], [10.911, 14.11, 12.321], [3.378, 3.387, 13.448], [2.56, 4.531, 3.899], [3.337, 1.087, 2.664], [13.733, 14.068, 6.619], [2.3, 0.822, 10.948], [13.637, 4.21, 4.977], [2.952, 4.636, 11.29], [5.238, 2.054, 12.53], [2.102, 13.298, 5.164], [10.436, 14.154, 0.172], [0.128, 6.205, 9.888]], "Te": [[6.386, 5.784, 7.073], [5.781, 14.178, 5.597], [3.667, 8.679, 0.003], [11.282, 4.359, 6.079], [0.126, 9.765, 0.432], [2.476, 10.642, 5.917], [3.014, 6.88, 2.668], [1.072, 3.053, 10.192], [0.631, 8.682, 9.211], [14.527, 6.743, 4.959], [12.137, 6.06, 9.818], [12.468, 1.564, 11.919], [12.161, 3.531, 8.576], [8.26, 14.579, 8.116], [2.648, 6.026, 7.324], [4.807, 3.215, 3.195], [9.563, 13.622, 3.768], [1.012, 3.83, 1.855], [6.799, 10.216, 7.595], [6.799, 6.718, 2.081], [4.845, 2.988, 9.597], [9.159, 10.894, 12.139], [5.248, 6.148, 13.413], [6.171, 13.984, 9.798], [7.199, 13.258, 13.509], [3.773, 12.271, 11.417], [9.224, 6.955, 7.463], [12.999, 13.756, 0.639], [11.682, 8.495, 7.566], [10.064, 5.004, 2.953], [5.934, 0.744, 0.132], [5.338, 10.246, 3.343], [11.383, 0.473, 7.154], [4.383, 8.168, 10.601], [4.041, 13.788, 8.039], [1.452, 1.457, 4.429], [0.837, 6.155, 12.411], [12.761, 1.299, 3.533], [7.886, 2.587, 7.295], [1.631, 2.472, 7.401], [12.603, 8.631, 12.403], [8.878, 10.353, 1.461], [10.022, 2.09, 0.475], [10.512, 10.808, 6.335], [1.683, 1.367, 13.46], [14.502, 10.305, 4.439], [7.292, 0.448, 3.259], [8.684, 2.009, 11.363], [9.021, 6.61, 11.786], [3.04, 12.668, 0.665], [12.02, 12.436, 9.649], [11.84, 10.64, 3.101], [9.711, 5.705, 0.023], [12.329, 5.152, 13.856], [1.311, 12.044, 8.483], [0.163, 14.119, 10.248]]}}, "structure_relaxed_by_dft": {"cubic_cell_side_angstrom": 14.771, "positions_angstrom": {"As": [[6.442, 9.57, 11.62], [12.836, 4.577, 2.686], [12.835, 12.608, 13.028], [4.482, 9.288, 8.362], [10.984, 8.691, 1.829], [11.442, 10.63, 13.729], [4.237, 3.895, 7.216], [1.554, 10.084, 12.986], [6.158, 9.088, 1.136], [2.243, 10.619, 1.739], [1.751, 12.557, 13.023], [13.238, 13.622, 4.339], [0.712, 6.679, 1.23], [10.647, 1.279, 4.713], [4.281, 13.702, 3.773], [10.404, 7.578, 3.979], [10.218, 9.684, 10.019], [8.816, 3.631, 9.76], [6.684, 4.815, 10.416], [9.89, 11.784, 8.767], [0.543, 12.664, 3.371], [12.558, 2.422, 14.379], [8.126, 8.504, 9.329], [7.242, 7.96, 13.352], [14.489, 10.368, 11.277], [4.783, 7.597, 6.563], [5.236, 11.13, 13.323], [6.922, 3.757, 12.7], [7.983, 10.275, 4.018], [7.957, 7.818, 4.368], [13.643, 11.97, 7.536], [13.47, 6.987, 2.707], [10.887, 14.064, 12.448], [3.31, 3.418, 13.653], [2.658, 4.197, 3.694], [3.312, 0.894, 2.575], [13.967, 14.285, 6.588], [2.216, 0.921, 11.165], [13.773, 4.211, 4.99], [2.933, 4.699, 11.493], [5.121, 2.036, 12.628], [2.195, 13.407, 5.127], [10.467, 14.252, 0.205], [0.18, 6.365, 9.958]], "Te": [[6.538, 5.722, 7.064], [5.753, 14.697, 5.693], [3.529, 8.49, 0.573], [11.459, 4.473, 6.138], [0.045, 10.013, 0.379], [2.621, 11.012, 6.111], [2.456, 7.417, 3.041], [1.133, 3.143, 10.273], [0.618, 8.873, 9.317], [14.766, 6.76, 5.006], [12.319, 6.252, 9.879], [12.278, 1.467, 11.908], [12.425, 3.72, 8.622], [8.501, 14.608, 8.142], [2.774, 6.077, 7.421], [4.856, 3.017, 2.7], [9.678, 13.756, 3.862], [0.971, 4.027, 1.685], [6.826, 10.327, 7.869], [6.843, 6.779, 2.18], [4.923, 3.01, 9.609], [9.247, 10.903, 12.249], [5.31, 6.161, 13.651], [6.305, 14.064, 9.819], [7.055, 13.112, 13.643], [3.843, 12.202, 11.401], [9.424, 7.091, 7.519], [13.051, 13.872, 0.592], [11.861, 8.605, 7.597], [10.18, 5.106, 3.057], [5.929, 0.665, 0.027], [5.447, 10.365, 3.33], [11.67, 0.667, 7.107], [4.532, 8.041, 10.718], [3.996, 14.305, 8.332], [1.711, 1.827, 4.539], [0.929, 6.312, 12.482], [12.895, 1.244, 3.329], [8.126, 2.487, 7.426], [1.829, 2.416, 7.459], [12.759, 8.742, 12.429], [8.902, 10.336, 1.515], [10.104, 2.056, 0.443], [10.747, 10.957, 6.413], [1.511, 1.486, 13.661], [14.59, 10.455, 4.648], [7.44, 0.527, 3.433], [8.437, 1.711, 11.46], [9.057, 6.612, 11.974], [3.074, 12.774, 0.504], [12.177, 12.716, 9.705], [12.016, 10.727, 3.186], [9.821, 5.804, 14.703], [12.414, 5.076, 13.992], [1.392, 12.344, 8.648], [0.088, 14.461, 10.258]]}}, "run_times": ["melt and quench on a learned NEP in LAMMPS, and an anneal on PET-MAD-S 1.6, 6 runs (100 atoms): 981 to 1,461 s each on 4 vCPUs (AMD EPYC).", "r²SCAN+rVV10 relaxation in VASP, 6 runs (100 atoms): 538 to 1,918 s each on 16 vCPUs (AMD EPYC, Intel Xeon).", "r²SCAN response to a field in VASP, with no result, 3 runs: 68 to 7,917 s each on 16 vCPUs (AMD EPYC, Intel Xeon).", "r²SCAN+rVV10 elastic constants in VASP, 6 runs (100 atoms): 1,079 to 1,540 s each on 16 vCPUs (AMD EPYC, Intel Xeon).", "HSE06 levels in VASP, 4 runs (100 atoms): 178 to 246 s each on 16 vCPUs (AMD EPYC).", "r²SCAN optical spectrum in VASP, 4 runs (100 atoms): 605 to 764 s each on 16 vCPUs (AMD EPYC, Intel Xeon).", "r²SCAN response to a field in VASP (100 atoms): 3,885 s on 16 vCPUs (AMD EPYC)."]}